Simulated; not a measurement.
{"formula": "EuF3", "space_group": "Pnma", "property": "relaxed structure and ground state", "method": {"name": "LDA", "program": "dft", "in_general": "The crystal is relaxed with density functional theory in a plane-wave PAW code, using LDA, the local density approximation, with spin. DFT starts from a learned potential's guess (PET-MAD or PET-OMat) where that lies near the starting structure, and from the starting structure too where the guess goes far. A few collinear magnetic orders are tried wherever a moment survives, and the relaxation keeps the starting symmetry unless such an order lowers it. All this is at 0 K, for perfectly ordered crystals, without zero-point energy, spin–orbit coupling, a Hubbard U or long-range dispersion forces.", "caveats": ["The ground state's runs didn't search the filling of the open d or f shell, so a state of lower energy, perhaps with a gap, may have been missed.", "Its PAW files were made for PBE, and in tests two programs' LDA formation energies typically differed by 0.01 eV per atom, and by 0.02 in oxides."]}, "caution": "Some of these results are doubtful; see the notes after them.", "structure": {"cell": {"a": 6.517, "b": 6.9, "c": 4.278}, "sites": [["Eu", "4c", 0.1335, 0.25, 0.0615], ["F", "4c", 0.4828, 0.25, 0.9275], ["F", "8d", 0.1659, 0.5659, 0.8977]], "relaxed_in": "LDA", "starting_structure": "a measured one from the Crystallography Open Database", "before_relaxation": {"space_group": "Pnma", "cell": {"a": 6.616, "b": 7.013, "c": 4.392}, "sites": [["Eu", "4c", 0.135, 0.25, 0.063], ["F", "4c", 0.478, 0.25, 0.924], ["F", "8d", 0.171, 0.565, 0.893]]}}, "values": {"volume_Å3_per_atom": 12.02, "density_g_per_cm3": 7.22, "formation_energy_eV_per_atom": -3.947, "band_gap_eV": 0.0, "magnetic_order": "ferromagnetic", "net_spin_moment_μB_per_formula_unit": 6.0, "largest_atomic_spin_moment_μB": 5.88}, "measured": ["Measured at an unlisted temperature: a = 6.616 Å, b = 7.013 Å and c = 4.392 Å (Journal of Alloys and Compounds 347, 1, 2002; COD 1532444). The relaxed volume is 5.6% smaller. In the measured cell, the relaxed fractional coordinates put every atom within 0.04 Å of its measured place."], "notes_on_the_results": {"notes": ["Relaxed EuF₃: space group Pnma, 16 atoms in the primitive cell, 12.02 Å³ per atom, 7.22 g/cm³", "Neighbours: Eu has 9 F at 2.30 to 2.40 Å. F1 has 3 Eu (1 at 2.31, 1 at 2.35 and 1 at 2.40 Å). F2 has 3 Eu (1 at 2.30, 1 at 2.32 and 1 at 2.33 Å). The shortest Eu–Eu distance is 3.64 Å.", "Formation energy: −3.947 eV per atom, from bcc Eu (space group Im-3m, antiferromagnetic in LDA) and F₂ molecules.", "A moment of about 6 μB marks Eu as trivalent, or nearly so. The real trivalent ion has no moment in its ground state, since its orbital moment, which is left out here, cancels its spin. Functionals also tend to put its one empty majority-spin 4f level too low, which can make a gap far too narrow.", "Magnetism: ferromagnetic, with a net moment of 6.00 μB per formula unit (μ₀M = 1.454 T). The moments within atomic spheres, whose radii are about 0.4 of each atom's shortest bond and so grow with it, are Eu 5.88 μB.", "This is the lowest state found from 13 collinear starts. On the structure relaxed from parallel spins, rougher runs with fewer k-points give the states these energies in meV per Eu, by the share of Eu–Eu pairs that are opposed: parallel, 0; half at 3.64 Å, 1/4 at 3.90 Å, none at 4.28 Å and 1/4 at 4.33 Å, +17.9; none at 3.64 Å, half at 3.90 Å, none at 4.28 Å and half at 4.33 Å, +22; all at 3.64 Å, all at 3.90 Å, none at 4.28 Å and none at 4.33 Å, +25. With each relaxed and with the full k-points, the best other state of short period lies 22 meV per Eu higher. An order that turns over less often, as with two layers up and two down, or unevenly, as with one spin in four, lies closer to parallel spins, at +17.9 meV per Eu in the rougher runs, but isn't counted as the best other state. The list leaves out further states, from +28 up.", "Band gap (LDA): none, as the valence and conduction bands overlap, by at least 0.06 eV. The density of states at the Fermi level, averaged over about 0.1 eV, is 2.89 per eV per atom. Its spin polarisation is 100%, in favour of the majority spin. It is a half-metal: the minority spin has a gap of 5.42 eV, with the Fermi level 1.60 eV above the gap's lower edge. But LDA puts europium's filled 4f states too high, which often closes a gap, and makes what is said of the two spins unreliable. The electrons here nearly fill whole bands, so the real crystal may well be a semiconductor."], "on_the_method": {"caveats": ["A moment of about 6 μB marks Eu as trivalent, or nearly so. The real trivalent ion has no moment in its ground state, since its orbital moment, which is left out here, cancels its spin. Functionals also tend to put its one empty majority-spin 4f level too low, which can make a gap far too narrow.", "The density of states at the Fermi level, averaged over about 0.1 eV, is 2.89 per eV per atom. Its spin polarisation is 100%, in favour of the majority spin. It is a half-metal: the minority spin has a gap of 5.42 eV, with the Fermi level 1.60 eV above the gap's lower edge. But LDA puts europium's filled 4f states too high, which often closes a gap, and makes what is said of the two spins unreliable."]}}, "run_times": {"this_calculation": ["LDA single point, 8 runs (16 atoms, spin-polarised): from 8 s (48 k-points) to 26 s (126 k-points, light settings) on 4 vCPUs, summing to 2.3 min.", "LDA single point, 12 runs (spin-polarised): from 6 s (32 atoms, 60 k-points, light settings) to 72 s (32 atoms, 224 k-points) on 16 vCPUs, summing to 4.3 min.", "LDA relaxation, 3 runs (spin-polarised): from 17 s (16 atoms, 192 k-points, 2 steps) to 40 s (16 atoms, 200 k-points, 9 steps) on 16 vCPUs, summing to 93 s.", "LDA single point with band energies, 2 runs (16 atoms, 448 k-points, spin-polarised): 12 s (bands at 38 k-points) and 18 s (bands at 219 k-points) on 16 vCPUs (AMD EPYC).", "Together these used 1.8 vCPU-hours."]}}